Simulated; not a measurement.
{"film": "RhAl", "face": "RhAl(110)", "precursor": "Rh(Me-amd)(CO)2", "co_reactants": ["Al(N(CH3)2)3", "H2"], "abbreviations": {"HMe-amd": "N,N'-dimethylacetamidine, C4H10N2", "Me-amd": "N,N'-dimethylacetamidinate, C4H9N2"}, "about": "A calculated cycle of thermal atomic layer deposition (ALD), in growth on one face of the film itself, so it says nothing of nucleation on another material. Its values are calculated, and use a measurement only where they say so. The precursor and the process may never have been tried, and volatility wasn't calculated. * marks an adsorbed species, (g) a gas and (s) a solid. Formulas show which atoms are joined, and no multiple bonds.", "caveat": "In rev-vdW-DF2's tests of this slab with Cl, CO and an adatom, a finer k-mesh than the energies' moved an energy of adsorption by up to 0.04 eV (2.3%), a wider cell (where the site was the same) by 0.009 eV (0.5%), and more held layers by 0.06 eV (3.7%), where the percentages are of those energies' mean size.", "series": ["Thermal ALD on RhAl(110) with Al(N(CH3)2)3 and then H2, in which the metal's precursor changes", "Thermal ALD on RhAl(110) from Rh(Me-amd)(CO)2, in which the co-reactant changes", "Thermal ALD from Rh(Me-amd)(CO)2 and Al(N(CH3)2)3 and then H2, in which the film or its face changes"], "conditions": "Rh(Me-amd)(CO)2 at 10 Pa for 2 s, then Al(N(CH3)2)3 at 100 Pa for 10 s, then H2 at 100 Pa for 10 s, each followed by 5 s in vacuum. Single Al(N(CH3)2)3 units are in equilibrium with larger molecules, which are taken to land as such units with no barrier.", "method": {"slab": "The slab was cut from the crystal at rev-vdW-DF2's lattice (a = 2.990 Å), and is 6.4 Å thick, with its lowest 50% of atoms held and Al and Rh outermost. In rev-vdW-DF2 it had the lowest surface energy of 8 endings of 5 low-index faces that aren't polar, each in its smallest cell, at chemical potentials midway between those of the film's equilibria with its two neighbouring solids.", "dft": "Plane-wave PAW DFT in our DFT code. Each adsorbed fragment and each step was calculated alone on a slab about 11 to 14 Å wide. Learned potentials proposed poses and paths, and rev-vdW-DF2 gave the structures and the adsorbates' harmonic vibrations. r²SCAN+rVV10, optB88-vdW and RPBE are single points on those. optB88-vdW is close kin to rev-vdW-DF2, so their agreement shows little. RPBE has no dispersion, and can leave a molecule unbound on those structures, which acts as a false barrier to its landing, so its kinetics means little for bulky precursors.", "network": "The steps were listed by rule: the loss of each ligand, the scissions of small fragments, chosen transfers of H and of ligands, and the ways to volatile products. A step outside that list may be faster. A metal complex or silane that any of our cycles doses is taken only in the pose in which it lands, even where a step makes it on the face. Some have a form that is lower by 0.2 to about 2 eV, so such a step can be far too slow. A larger ligand breaks down only by the one or two routes that a rough search with the learned potential PET-MAD found easiest, and takes H in one order. That choice matters: for one Ru precursor, adding other cycles' carbon fragments cut the growth 7 to 600 times, and the precursor's own deposition thousands of times. The co-reactant by itself runs on all this cycle's steps, which depend on the precursor's ligands, so its own deposit, and whether growth counts as self-limited, can differ greatly between cycles on one face.", "rates": "Harmonic transition-state theory, on the adsorbates' own modes less a saddle's lowest, with those under 50 cm⁻¹ raised to that, and ideal gases with their full entropy. There's no tunnelling, and equivalent paths count once. Diffusion and a molecule's landing in its adsorbed state are assumed to have no barrier. An atom joins or leaves a solid, with no barrier, as a bare adatom. On a flat face a lone one usually lies well above the solid, so the last ligand may leave more easily at a real step or island. A metal atom can also do so with one of the face's O, as at a kink, and in a further run with one halogen. Either can give etching, which may or may not be real. Where DFT's layers of a compound film's own elements, or of Al or Zn, gather into islands, atoms also pass straight between those and the solids, which can speed etching as well as growth, though a step's values are a lone adatom's. Other atoms first have to leave theirs.", "simulation": "Our own mean-field rate equations, with 15 sites a nm² and nothing fitted to measurements, ran from the clean face for up to 100 cycles. Residues can go on building up for thousands, so even a growth that isn't marked as still changing may later fall, or stop. By-products never return, one with a metal, Si or B but no C or H leaves no faster than its vapour pressure in that functional allows (where it isn't also a reactant, and the calculated solids and 100 Pa of O2 can make it up; RPBE's is often many powers of ten above the others', and can give false etching), and the face keeps its structure. In a cycle, residues stay on top and block the face, and a solid that their chemical potentials favour is only noted. The precursor was also run by itself, on the steps that all its cycles on this face share, and once more with its metal's carbides, nitrides, oxides and phosphides free to grow and one atomic layer of the film within reach. Any carbon of its own can also become graphite, with no barrier, in a third such run, and in no other. In those three its own O, and its N except on a nitride, are crowded as its other fragments are. No other solid has a surface of its own, so the model can miss the growth of an oxide that ends a real window. The cycles ended sooner only where they repeated exactly, or were very slow to integrate. Any others are marked as still changing if their deposit varied by over 5% plus 0.005 atoms a nm² in the last 30, unless they swing. A swing's mean can depend on the time steps. The metal and each calculated compound of the film's two elements can grow, with no barrier to nucleation or to mixing, though a bare metal atom reaches a compound only through its pure solid, and one atomic layer of the earlier film can react in each cycle, or in the whole of a reactant's run by itself. Many windows rest on that depth. Bare foreign adatoms that are under 1e-20 a site name no solid, unless the face also holds islands of them, or bare carbon chains.", "crowding": "A fragment's binding weakens as in DFT's layers of it, or of one with the same two or more atoms other than H, and steeply beyond the densest, which a small cell can make too sharp for a large ligand. Any other, and NH3, is raised by the layer's spreading pressure times its van der Waals footprint, and if it's volatile by at most its binding. Any attraction in DFT's layers is left out, unless single atoms gather into islands. A gas with a calculated vapour pressure counts as volatile above 1e-4 Pa, a sharp switch that can itself start or stop the growth. Only this cycle's own layers lend their curves, so another cycle on this face may crowd the same fragment differently. A molecule that may lie on top of the layer takes almost no room, so one that evaporates slowly can pile up past a layer. A metal complex's saddle is raised as its reactants are, and any other by the mean of its two sides. There are no hydrogen bonds between unlike species, so NH3 and H2O are hindered too much. In 5678 of our rev-vdW-DF2 calculations of a fragment or a saddle in a layer of another, made after this rule was chosen, the mean rise was 0.52 eV, and 0.80 eV by this rule, whose mean error was 0.50 eV (77% of the rises' mean size). 40% of those layers were of O, CO, Cl or F, and 75% on pure metals. A full layer can jam, since a step's products need their whole size in it, which can give a false lack of growth. Growth can be very sensitive to those sizes: making one residue 7% smaller cut one cycle's a hundredfold, and giving fragments that differ only in H their own sizes, in place of one, moved some onsets by over 200 K, in several functionals alike. The model also assumes that H crowds only H, that bare metal atoms crowd only each other, that a co-reactant's own O, N, halogen, Si, B, Al or Zn species crowd only each other (but for O beside a halide or oxide precursor), and that all the rest crowd each other. In DFT's layers those groups do crowd each other. The assumption stands in for a real layer's defects and for reactions on top of it, so the groups' amounts can add up to more than a real face holds. One further run has a single group. Where a layer was calculated in two cells, and its lone fragment binds more strongly in the wider one than in the narrower, that gain counts as part of the crowding here, also for the fragments that take its curve, and so isn't in the printed steps."}, "checks_against_measurements": ["This model missed our pass mark against published processes (70% of each outcome right, and temperatures within 50 K, better than guessing their median and 75% in order). So did an earlier version, whose cases guided its changes. It ran at its own doses, on flat faces, and is fitted to no case, but wasn't built blind to any. Growth counted, self-limited or not, at any temperature that the paper tried, unless one foreign solid stayed favoured. The figures are rev-vdW-DF2's. Its new cases are too few for a pass. Of 6 processes that grew the metal, it grew it in 3, but all of those are just old cases with one more dose. In 6 that grew an oxide or a nitride, it grew no metal, but nothing else either. For 7 precursors, its temperatures of decomposition were a mean 219 K from the published ones (42% of the absolute temperature; +162 K with its sign), or 120 K (23%; +40 K) if their carbon can become graphite, against 85 K for guessing their median. Many of the published ones are only upper bounds, and one is disputed. On the old cases, which are no test of the changes, it grew the metal in 19 of the 24 that did (RPBE in 4, and rev-vdW-DF2 in 2 if every adsorbate crowds every other), and wrongly in 3 of the 11 that didn't. It was off by 78 K (16%; +58 K) in 18 lowest reported temperatures of growth, against 47 K for guessing, and by 267 K (50%; +255 K) in 8 of decomposition, or 126 K (24%; +37 K) with graphite, against 86 K. Temperatures outside 50 to 650 °C count as those ends, and without graphite 9 of the 15 precursors didn't decompose below 650 °C. Most of the processes that grew the metal burn the ligands of Ru, Rh or Ir, and none confirms the model's growth from a chloride, or of a silicide or an aluminide.", "Against the tabulated enthalpies of 26 whole reactions of 12 precursors (halides, carbonyls and RuO₄), for each molecule of precursor, the mean absolute error was 1.57 eV (47% of the mean size) in rev-vdW-DF2, 1.59 (47%) in r²SCAN+rVV10, 1.94 (57%) in optB88-vdW and 1.76 (52%) in RPBE. Every one was too far uphill in every method, so the methods' spread doesn't show this error. VASP repeated three of them in all but RPBE, and was a further 0.05 to 0.36 eV uphill (2% to 13% of the error). In rev-vdW-DF2, 93 differences between them of over 0.3 eV (5.1 on average) were 15% off, and 95% had the right sign. So rev-vdW-DF2 missed our pass mark (0.5 eV and 15%). For 3 that burn two precursors' ligands, the mean absolute error was 5.53 eV (8.9% of the mean size) in rev-vdW-DF2, 4.46 (7.1%) in r²SCAN+rVV10, 5.67 (9.1%) in optB88-vdW and 4.88 (7.8%) in RPBE. So rev-vdW-DF2 missed our pass mark (the same).", "Against 15 barriers of small molecules on Ru, Rh, Ir and NiAl, derived from measurements (three are those of functionals that match molecular beams, one of them RPBE), the mean absolute error was 0.41 eV (46% of the mean size) in rev-vdW-DF2, 0.50 (55%) in r²SCAN+rVV10, 0.35 (39%) in optB88-vdW and 0.16 (18%) in RPBE. On average rev-vdW-DF2 put the 7 from the gas 0.56 eV (77%) too low, the 5 splittings on the surface 0.29 eV (31%) too low and the 3 recombinations 0.28 eV (22%) too high. In rev-vdW-DF2, 29 differences between them of over 0.2 eV (0.87 on average) were 58% off, and 86% had the right sign. So rev-vdW-DF2 missed our pass mark (0.2 eV and 25%, with differences under 50% off and 85% right in sign). RPBE met it. Trends between faces are barely tested. No measured case had a halogen, a precursor or a large ligand, or was on Mo or a silicide.", "Against 9 binding energies of H, O and small molecules on Ru, Rh and Ir, derived from measurements, the mean absolute error was 0.33 eV (29% of the mean size) in rev-vdW-DF2, 0.49 (43%) in r²SCAN+rVV10, 0.33 (29%) in optB88-vdW and 0.29 (25%) in RPBE. In rev-vdW-DF2, all of them were too strong. RPBE's error is mostly that of NH₃ and two alkanes, which it binds too weakly or not at all. In rev-vdW-DF2, 7 differences between them of over 0.2 eV (0.61 on average) were 25% off, and 100% had the right sign. So rev-vdW-DF2 missed our pass mark (0.2 eV and 25%, with differences under 50% off and 85% right in sign). Trends between faces are barely tested. No measured case had a halogen, a precursor or a large ligand, or was on Mo or a compound."], "this_network": {"fragments": 87, "steps": {"with a saddle": 138, "with an estimated top": 2}, "layers": 20}, "how_steps_are_given": "Each functional's list is the reaction energy and the barrier (electronic, in eV), and log10 of the rate constant per second at 200, 300 and 400 °C. All are for the bare face, and count from reactants that lie apart, so crowding changes them. A rate is the constant times each reactant's coverage, and a landing's is for one site at its dose's pressure. The bonds and the prefactor are rev-vdW-DF2's, and the prefactor goes with the electronic barrier at 300 °C. The lists of fastest steps rank only scissions, chosen transfers and desorption, and not additions or most other reverse steps, which may be faster.", "cycle": {"simulation": "rev-vdW-DF2's at 75 °C", "outcome": "unlimited growth, off the film's composition, with solid Al2O3 favoured", "its last cycle's balance for each Rh atom, to two figures, without traces but with side reactions, which an endless supply of gas can make huge": "Rh(Me-amd)(CO)2(g) → 0.024 RhAl(s) + 0.98 Rh(s) + 0.045 Al(N(CH3)2)2(Me-amd)(g) + 0.86 CH3NC(CH3)NCH2(g) + 0.14 CH3NCH2(g) + 2 CO(g) + 0.5 H2(g)", "doubt": "For its gases to leave at 75 °C, the model's crowding has to weaken their binding: CH3NC(CH3)NCH2's by at least 1.1 eV. On a real face they may stay, or react in another way.", "route": "One closed route along that cycle's net flows, for one unit of Rh. Others run beside it, so its net reaction needn't be the balance. On balance this route takes up no Al(N(CH3)2)3 and H2.", "net": {"reaction": "Rh(Me-amd)(CO)2(g) → Rh(s) + CH3NC(CH3)NCH2(g) + 2 CO(g) + 1/2 H2(g)", "electronic energy, and free energy at 200, 300 and 400 °C with each gas at 1 bar, in eV": {"rev-vdW-DF2": [2.49, 0.56, 0.22, -0.12], "r²SCAN+rVV10": [2.68, 0.76, 0.41, 0.07], "optB88-vdW": [2.44, 0.52, 0.17, -0.17], "RPBE": [2.4, 0.48, 0.14, -0.2]}, "agreement": "The functionals agree on the sign at 300 °C, where they differ by up to 0.27 eV, or 115% of its mean size.", "by_other_methods": {"about": "Enthalpy at 298 K, partly from measurement. The gases and the solid's free atoms are in each method, in Gaussians, with rev-vdW-DF2's vibrations. The atoms condense by their elements' measured enthalpies of sublimation (CRC Handbook, 2000), and a compound forms from its elements in rev-vdW-DF2. It has no spin–orbit coupling, whose lowering of a heavy atom would put deposition further downhill. No rate or simulation uses it. Against the tabulated enthalpies of 12 reductions of gaseous halides and oxides by H₂, the mean absolute error was 0.46 eV (20% of the mean size) in ωB97M-V, 0.55 (23%) in ωB97M(2) and 0.35 (15%) in CCSD(T). So ωB97M-V missed our pass mark (0.5 eV and 15%). On the 26 reactions by which the slabs' methods were checked, the mean absolute error was 0.72 eV (21% of the mean size) in ωB97M-V, 0.85 (25%) in ωB97M(2) and 0.32 (9.4%) in CCSD(T). On the 3 that burn ligands, the mean absolute error was 1.68 eV (2.7% of the mean size) in ωB97M-V, 1.68 (2.7%) in ωB97M(2) and 0.32 (2.1%) in CCSD(T) (on the 1 that gave a value). No scored case had Rh or Ir.", "enthalpy_at_25_°C_eV": {"CCSD(T)": 1.55, "ωB97M-V": 1.14, "ωB97M(2)": 1.81}}}, "doses": [{"dose": "Rh(Me-amd)(CO)2", "sum": "Rh(Me-amd)(CO)2(g) → Rh(s) + CH3NC(CH3)NCH2(g) + 2 CO(g) + 1/2 H2(g)", "steps": [{"step": "Rh(Me-amd)(CO)2(g) → Rh(Me-amd)(CO)2*", "rev-vdW-DF2": [-3.02, 0.0, 3.7, 3.7, 3.6], "r²SCAN+rVV10": [-3.42, 0.0, 3.7, 3.7, 3.6], "optB88-vdW": [-3.05, 0.0, 3.7, 3.7, 3.6], "RPBE": [-1.01, 0.0, 3.7, 3.7, 3.6]}, {"step": "Rh(Me-amd)(CO)2* → Rh(CO)2* + Me-amd*", "rev-vdW-DF2": [-0.73, 0.07, 12.2, 12.4, 12.4], "r²SCAN+rVV10": [-0.75, 0.09, 12.0, 12.2, 12.3], "optB88-vdW": [-0.72, 0.04, 12.6, 12.7, 12.7], "RPBE": [-0.83, 0.02, 12.8, 12.8, 12.8], "bonds_at_the_saddle": "Rh–N 2.59 Å", "log10_prefactor": 13.0}, {"step": "Me-amd* → CH3NC(CH3)NCH2* + H*", "rev-vdW-DF2": [-0.12, 0.69, 6.5, 7.6, 8.3], "r²SCAN+rVV10": [-0.16, 0.66, 6.8, 7.8, 8.5], "optB88-vdW": [-0.02, 0.79, 5.4, 6.6, 7.5], "RPBE": [0.13, 0.91, 4.2, 5.6, 6.7], "bonds_at_the_saddle": "C–H 1.54 Å", "log10_prefactor": 13.6}, {"step": "CH3NC(CH3)NCH2* → CH3NC(CH3)NCH2(g)", "rev-vdW-DF2": [2.6, 2.6, -7.7, -3.0, 0.2], "r²SCAN+rVV10": [2.86, 2.86, -10.5, -5.3, -1.7], "optB88-vdW": [2.6, 2.6, -7.7, -3.0, 0.2], "RPBE": [1.14, 1.14, 7.9, 9.8, 11.2], "log10_prefactor": 19.8}, {"step": "Rh(CO)2* → Rh(CO)* + CO*", "rev-vdW-DF2": [0.37, 0.65, 6.3, 7.5, 8.4], "r²SCAN+rVV10": [0.34, 0.61, 6.8, 8.0, 8.8], "optB88-vdW": [0.32, 0.63, 6.5, 7.7, 8.5], "RPBE": [0.16, 0.62, 6.7, 7.8, 8.6], "bonds_at_the_saddle": "Rh–C 2.63 Å", "log10_prefactor": 13.3}, {"step": "Rh(CO)* → Rh* + CO*", "rev-vdW-DF2": [0.17, 0.42, 8.1, 8.8, 9.4], "r²SCAN+rVV10": [0.16, 0.38, 8.6, 9.2, 9.7], "optB88-vdW": [0.18, 0.46, 7.7, 8.5, 9.1], "RPBE": [0.15, 0.56, 6.6, 7.6, 8.4], "bonds_at_the_saddle": "Rh–C 2.50 Å", "log10_prefactor": 12.6}, {"step": "CO* → CO(g)", "times": "2", "rev-vdW-DF2": [1.88, 1.88, -3.6, -0.3, 2.0], "r²SCAN+rVV10": [2.06, 2.06, -5.5, -1.9, 0.7], "optB88-vdW": [1.81, 1.81, -2.9, 0.3, 2.5], "RPBE": [1.52, 1.52, 0.2, 2.9, 4.7], "log10_prefactor": 16.3}, {"step": "2 H* → H2*", "times": "1/2", "rev-vdW-DF2": [0.47, 0.48, 7.8, 8.9, 9.7], "r²SCAN+rVV10": [0.49, 0.49, 7.6, 8.8, 9.6], "optB88-vdW": [0.45, 0.48, 8.0, 9.1, 9.9], "RPBE": [0.43, 0.45, 8.3, 9.3, 10.0], "bonds_at_the_saddle": "H–H 1.18 Å", "log10_prefactor": 13.2}, {"step": "H2* → H2(g)", "times": "1/2", "rev-vdW-DF2": [0.52, 0.52, 9.4, 10.3, 10.9], "r²SCAN+rVV10": [0.71, 0.71, 7.3, 8.5, 9.4], "optB88-vdW": [0.41, 0.41, 10.5, 11.2, 11.6], "RPBE": [0.3, 0.3, 11.7, 12.1, 12.5], "log10_prefactor": 14.8}, {"step": "Rh* → Rh(s)", "reaction_energy_eV": {"rev-vdW-DF2": -1.04, "r²SCAN+rVV10": -1.07, "optB88-vdW": -0.93, "RPBE": -0.76}}]}]}, "competing_reactions": {"fastest_steps_of_each_reactant_and_ligand": {"Rh(Me-amd)(CO)2*": [{"step": "Rh(Me-amd)(CO)2* → Rh(CO)2* + Me-amd*", "values": "as above"}, {"step": "Rh(Me-amd)(CO)2* → Rh(Me-amd)(CO)* + CO*", "rev-vdW-DF2": [-0.73, 8.4, 9.3, 10.0], "r²SCAN+rVV10": [-0.8, 8.3, 9.3, 9.9], "optB88-vdW": [-0.68, 0.56, 8.0, 9.0, 9.7], "RPBE": [-0.7, 0.25, 11.3, 11.7, 12.0], "bonds_at_the_saddle": "Rh–C 2.89 Å", "log10_prefactor": 13.9}, {"step": "Rh(Me-amd)(CO)2* → Rh(CH3NC(CH3)NCH2)(CO)2* + H*", "rev-vdW-DF2": [-0.17, 6.2, 7.6, 8.6], "r²SCAN+rVV10": [-0.25, 0.92, 5.7, 7.2, 8.3], "optB88-vdW": [-0.05, 0.97, 5.3, 6.8, 7.9], "RPBE": [0.0, 0.77, 7.3, 8.5, 9.4], "bonds_at_the_saddle": "C–H 2.00 Å", "log10_prefactor": 15.3}, {"step": "Rh(Me-amd)(CO)2* → Rh(Me-amd)(CO)2(g)", "rev-vdW-DF2": [3.02, 3.02, -11.5, -6.0, -2.2], "r²SCAN+rVV10": [3.42, 3.42, -15.7, -9.5, -5.1], "optB88-vdW": [3.05, 3.05, -11.8, -6.2, -2.4], "RPBE": [1.01, 1.01, 10.0, 11.7, 12.9], "log10_prefactor": 20.6}], "Al(N(CH3)2)3*": [{"step": "Al(N(CH3)2)3* → Al(N(CH3)2)2* + N(CH3)2*", "rev-vdW-DF2": [-0.05, 0.59, 7.1, 8.2, 8.9], "r²SCAN+rVV10": [-0.08, 0.61, 6.8, 8.0, 8.8], "optB88-vdW": [0.08, 0.61, 6.8, 7.9, 8.8], "RPBE": [0.06, 0.45, 8.5, 9.4, 10.0], "bonds_at_the_saddle": "Al–N 3.06 Å", "log10_prefactor": 13.3}, {"step": "Al(N(CH3)2)3* → Al(N(CH3)2)3(g)", "rev-vdW-DF2": [2.69, 2.69, -9.0, -4.1, -0.7], "r²SCAN+rVV10": [2.9, 2.9, -11.2, -6.0, -2.3], "optB88-vdW": [2.85, 2.85, -10.7, -5.5, -1.9], "RPBE": [0.83, 0.83, 10.8, 12.2, 13.1], "log10_prefactor": 19.5}], "H2*": [{"step": "H2* → 2 H*", "rev-vdW-DF2": [-0.47, 0.01, 13.0, 13.1, 13.1], "r²SCAN+rVV10": [-0.49, 0.0, 13.0, 13.1, 13.1], "optB88-vdW": [-0.45, 0.03, 13.0, 13.1, 13.1], "RPBE": [-0.43, 0.02, 13.0, 13.1, 13.1], "bonds_at_the_saddle": "H–H 1.18 Å", "log10_prefactor": 13.2}, {"step": "H2* → H2(g)", "values": "as above"}], "Me-amd*": [{"step": "Me-amd* → CH3NC(CH3)NCH2* + H*", "values": "as above"}], "CO*": [{"step": "CO* → CO(g)", "values": "as above"}, {"step": "CO* → C* + O*", "rev-vdW-DF2": [1.41, 2.69, -16.0, -11.1, -7.7], "r²SCAN+rVV10": [1.41, 2.88, -17.9, -12.7, -9.0], "optB88-vdW": [1.26, 2.67, -15.8, -10.9, -7.5], "RPBE": [1.98, 3.08, -20.1, -14.5, -10.6], "bonds_at_the_saddle": "C–O 1.78 Å", "log10_prefactor": 12.6}], "N(CH3)2*": [{"step": "N(CH3)2* → CH3NCH2* + H*", "rev-vdW-DF2": [-0.07, 0.59, 7.7, 8.6, 9.3], "r²SCAN+rVV10": [-0.07, 0.58, 7.8, 8.7, 9.3], "optB88-vdW": [0.02, 0.69, 6.6, 7.7, 8.5], "RPBE": [0.06, 0.69, 6.6, 7.7, 8.5], "bonds_at_the_saddle": "C–H 1.56 Å", "log10_prefactor": 13.8}]}, "the_precursor_alone": {"about": "One dose and purge of the precursor on the clean face at 400 °C, in rev-vdW-DF2's simulation.", "gases_given_off_less_taken_up_per_nm2": {"CO(g)": 85000, "Rh(Me-amd)(CO)2(g)": -43000, "CH3NC(CH3)NCH2(g)": 23000, "H2(g)": 22000, "HCN(g)": 20000, "CH3CHNCH3(g)": 19000, "C2H2(g)": 350}, "left_on_each_nm2": {"CN*": 2.1, "C2*": 1.7}, "one_of_its_routes": "Rh(Me-amd)(CO)2(g) → Rh(s) + CH3NC(CH3)NCH2(g) + 2 CO(g) + 1/2 H2(g)", "steps": [{"step": "Rh(Me-amd)(CO)2(g) → Rh(Me-amd)(CO)2*", "values": "as above"}, {"step": "Rh(Me-amd)(CO)2* → Rh(CO)2* + Me-amd*", "values": "as above"}, {"step": "Me-amd* → CH3NC(CH3)NCH2* + H*", "values": "as above"}, {"step": "CH3NC(CH3)NCH2* → CH3NC(CH3)NCH2(g)", "values": "as above"}, {"step": "Rh(CO)2* → Rh(CO)* + CO*", "values": "as above"}, {"step": "Rh(CO)* → Rh* + CO*", "values": "as above"}, {"step": "CO* → CO(g)", "times": "2", "values": "as above"}, {"step": "2 H* → H2*", "times": "1/2", "values": "as above"}, {"step": "H2* → H2(g)", "times": "1/2", "values": "as above"}, {"step": "Rh* → Rh(s)", "values": "as above"}]}, "by_thermodynamics": {"about": "Each reactant's most favourable overall reaction by itself or with the film, whatever its rate, among the calculated solids and this network's gases, by rev-vdW-DF2's free energy at 300 °C.", "Rh(Me-amd)(CO)2": {"reaction": "10/3 RhAl(s) + Rh(Me-amd)(CO)2(g) → 2/3 Al2O3(s) + 2 AlN(s) + 13/3 Rh(s) + 15/4 C(s) + 9/4 CH4(g)", "electronic energy, and free energy at 200, 300 and 400 °C with each gas at 1 bar, in eV": {"rev-vdW-DF2": [-8.71, -8.67, -8.63, -8.59], "r²SCAN+rVV10": [-9.31, -9.28, -9.24, -9.19], "optB88-vdW": [-9.51, -9.48, -9.44, -9.39], "RPBE": [-5.64, -5.6, -5.56, -5.52]}, "agreement": "The functionals agree on the sign at 300 °C, where they differ by up to 3.88 eV, or 47% of its mean size."}, "Al(N(CH3)2)3": {"reaction": "4 RhAl(s) + [Al(N(CH3)2)3]2(g) → 6 AlN(s) + 4 Rh(s) + 3 C(s) + 9 CH4(g)", "electronic energy, and free energy at 200, 300 and 400 °C with each gas at 1 bar, in eV": {"rev-vdW-DF2": [-10.12, -15.53, -16.48, -17.41], "r²SCAN+rVV10": [-10.77, -16.17, -17.12, -18.06], "optB88-vdW": [-11.02, -16.42, -17.38, -18.31], "RPBE": [-9.38, -14.78, -15.74, -16.67]}, "agreement": "The functionals agree on the sign at 300 °C, where they differ by up to 1.64 eV, or 10% of its mean size."}, "H2": "none"}, "decomposition_in_the_gas": {"method": "Single points in Gaussian bases in our DFT code, on PBE0-D3(BJ) structures, for the single steps that a search with the learned potential OrbMol-v2 found likeliest. Saddles have transition-state theory's rates, and bonds that break without one a ceiling, from rejoining at every collision. The rates are for 10 Pa of the vapour in 100 Pa of N2, and are forward ones alone, so less is lost where the products rejoin. Surfaces, chains and routes of several steps aren't counted, and can be far faster. Against 5 measured rates of silanes' and aluminium alkyls' eliminations at high pressure, the rates were off by a mean factor of 18.1 in ωB97M-V, 19.8 in PBE0-D3(BJ) and 86.0 in r²SCAN-D4. As free-energy barriers, in ωB97M-V, 8 differences between them of over 0.2 eV (0.68 on average) were 29% off, and 100% had the right sign. So ωB97M-V missed our pass mark (tenfold, with differences under 50% off and 85% right in sign). No transition metal's rate was checked, nor the slowing at low pressure. These rates aren't in the simulation.", "Rh(Me-amd)(CO)2": {"fastest_at_400_°C": "Rh(Me-amd)(CO)2 → Rh(Me-amd)(CO) + CO", "log10 of a ceiling on the calculated channels' forward rate per second at 200, 300 and 400 °C": {"ωB97M-V": [-3.4, 0.4, 3.0], "PBE0-D3(BJ)": [-6.4, -2.1, 0.9], "r²SCAN-D4": [-8.4, -3.7, -0.4], "ωB97M(2)": [-6.0, -1.8, 1.2], "CCSD(T)": [-5.2, -1.1, 1.8]}}, "Al(N(CH3)2)3": {"fastest_at_400_°C": "Al(N(CH3)2)3 → AlH(N(CH3)2)2 + CH3NCH2", "doubts": ["These are the rates of the route through single Al(N(CH3)2)3 alone, and neither the vapour's rate nor a ceiling on it: at 300 °C it's mostly oligomers, which may decompose far faster by themselves.", "Some of these results are doubtful; see the notes after them."], "log10 of the calculated channels' forward rate per second at 200, 300 and 400 °C": {"ωB97M-V": [-10.5, -5.0, -1.2], "PBE0-D3(BJ)": [-9.6, -4.3, -0.5], "r²SCAN-D4": [-8.3, -3.2, 0.4], "ωB97M(2)": [-10.5, -5.0, -1.2], "CCSD(T)": [-10.8, -5.3, -1.4]}, "notes_on_the_results": {"doubts": ["The splitting of Al2(N(CH3)2)6 isn't counted as decomposition. In ωB97M-V, under 0.1% of the formula units in 10 Pa are single Al(N(CH3)2)3 at 100 °C, and 16.8% at 400 °C. The total lacks their reactions with each other, and the oligomers' own channels."]}}, "H2": {"fastest_at_400_°C": "H2 → 2 H", "log10 of a ceiling on the calculated channels' forward rate per second at 200, 300 and 400 °C": {"ωB97M-V": [-39.8, -31.6, -25.8], "PBE0-D3(BJ)": [-38.0, -30.1, -24.5], "r²SCAN-D4": [-39.4, -31.3, -25.6], "ωB97M(2)": [-39.8, -31.6, -25.8], "CCSD(T)": [-40.2, -31.9, -26.1]}}}}, "simulated_growth": {"about": "Simulated every 25 °C. Growth is the metal's atoms a nm² in the last cycle, and counts from 0.15. It's unlimited, as in chemical vapour deposition, if it's over 30 or if a dose of the precursor by itself still deposits over a quarter as much after 200 to 1,900 s of it, on the shared steps, which lack any traps or routes that this cycle's add. That deposit may then still be changing, by tenfold or more. What one reactant deposits otherwise is named at about that share, and etching is a net loss of the metal. Such rates assume an endless supply of gas. Self-limited growth needn't be saturated, since the cycle may clear the residues that stop a reactant by itself. A window is where growth is self-limited, the metal's share of the deposit is within 9 at.% of the film's, the precursor doesn't go on depositing with its residues, and no foreign solid is named. One is named only if it's favoured at the end of every dose (in unlimited growth, of the precursor's), among the elements and the incomplete set of compounds, nearly all binary, that were calculated. The face also has to hold over one atom a nm² of each of its foreign elements, even if only in whole ligands, so a solid may be favoured within a window too. Of several, the one that gains most for each of its atoms is named, though another may be more stable. Where the cycles swing, and no solid passes that test in all of them, one that passes it in over half of them is named. All four functionals put every checked deposition from a halide, a carbonyl or RuO4 too far uphill, by about half of its enthalpy's mean size, so a lack of growth, or etching, may be false even where they agree.", "doubt": "Any metal from the precursor by itself grows at this compound face's rates, though it would soon cover the face, so such growth may be false. As the precursor lands, a ligand already lets go of much of its hold on the metal, so its binding includes that, and its first barriers aren't those of the whole molecule. Whether a search finds such a form is partly chance, and can make similar precursors' binding differ by over 2 eV. The precursor's carbon has no sink in the model's main runs, so any that stays shuts the face, and limits the growth by assumption. A lack of deposition by the precursor alone, or a window's upper end, is therefore no sign that it's stable. In the other limit, if its carbon can also become graphite with no barrier, which may be too easy, the precursor alone first goes on depositing at 100 °C in rev-vdW-DF2. Only bare C atoms and chains become graphite, so any other fragments can jam the face, and delay that by over 100 K. ", "rev-vdW-DF2": {"outcomes": {"50 °C": "no growth of RhAl", "75 °C": "unlimited growth, off the film's composition, with solid Al2O3 favoured", "100 °C": "unlimited growth, off the film's composition, with solid C favoured", "125 °C": "no growth of RhAl", "150 to 375 °C": "unlimited growth, off the film's composition, with solid C favoured", "400 to 475 °C": "unlimited growth, with solid C favoured", "500 to 650 °C": "unlimited growth, off the film's composition, with solid C favoured"}, "°C": [100, 150, 200, 250, 300, 350, 400], "Rh in a cycle": [2.0, 1.2, 400, 4800, 18000, 30000, 43000], "Al in a cycle": [0.015, 0.55, 18, 190, 1600, 10000, 43000], "Rh from the precursor alone, with no sink for its carbon": [0.78, 30, 560, 4800, 18000, 30000, 42000], "Rh from the precursor alone, if its residues can form solids, and its carbon graphite, with no barrier": [0.78, 31, 570, 4800, 18000, 30000, 52000], "atoms from Al(N(CH3)2)3 alone, in one dose after a long exposure of the clean face": [0, 0, 0, 0.0083, 0.05, 0.55, 3.9], "still_changing_in_the_last_cycle": "125 to 150 °C", "earlier_cycles_that_did_grow_where_the_last_doesn't,_if_ten_or_more": {"125 °C": 29}, "C left in broken ligands by its first dose": [0.016, 0.83, 3.4, 4.8, 4.7, 4.8, 5.6], "at_50_°C_where_the_cycles_give_no_growth": {"left_on_each_nm2": {"Rh(CO)2*": 3.5, "Al(N(CH3)2)3*": 1.3, "H*": 0.96, "Al(N(CH3)2)2*": 0.44}, "most_limiting_step": "Rh(CO)* → Rh* + CO*, in the dose and purge of Al(N(CH3)2)3. Its barrier on the bare face is 0.42 eV. Made ten times faster both ways, it raises the growth a few cycles later from 0.013 to 0.028, the most of 9 tried that pile up no residue. Over the last 20 of 200 more cycles the mean growth is 0.028 with that haste, and 0.013 without. It makes a bare adatom, which real growth may not need."}}, "r²SCAN+rVV10": {"outcomes": {"50 °C": "no growth of RhAl", "75 °C": "no growth of RhAl, with solid Al2O3 favoured", "100 to 150 °C": "unlimited growth, off the film's composition, with solid Al2O3 favoured", "175 to 450 °C": "unlimited growth, off the film's composition, with solid C favoured", "475 to 550 °C": "unlimited growth, with solid C favoured", "575 to 650 °C": "unlimited growth, off the film's composition, with solid C favoured"}, "°C": [100, 150, 200, 250, 300, 350, 400], "Rh in a cycle": [1.2, 16, 79, 4600, 37000, 97000, 120000], "Al in a cycle": [0, 0.44, 5.6, 24, 220, 1600, 8600], "Rh from the precursor alone, with no sink for its carbon": [0.4, 17, 360, 5000, 37000, 97000, 120000], "Rh from the precursor alone, if its residues can form solids, and its carbon graphite, with no barrier": [0.4, 17, 360, 5000, 37000, 97000, 120000], "atoms from Al(N(CH3)2)3 alone, in one dose after a long exposure of the clean face": [0, 0, 0, 0, 0.0086, 0.032, 0.31], "where_the_layer_swings_from_cycle_to_cycle_so_that_the_last_ones'_mean_is_given": "175 °C", "C left in broken ligands by its first dose": [0.013, 0.021, 0.12, 0.62, 2.2, 4.3, 4.6], "at_75_°C_where_the_cycles_give_no_growth": {"left_on_each_nm2": {"H*": 4.7, "Rh(CO)2*": 3.4, "Al(Me-amd)*": 3.1, "CO*": 0.2}, "most_limiting_step": "Rh(CO)* → Rh* + CO*, in the dose and purge of Al(N(CH3)2)3. Its barrier on the bare face is 0.38 eV. Made ten times faster both ways, it raises the growth a few cycles later from 0.13 to 0.41, the most of 5 tried that pile up no residue. Over the last 20 of 200 more cycles the mean growth is 0.41 with that haste, and 0.13 without. It makes a bare adatom, which real growth may not need."}}, "optB88-vdW": {"outcomes": {"50 °C": "no growth of RhAl, with solid Al2O3 favoured", "75 to 350 °C": "unlimited growth, off the film's composition, with solid C favoured", "375 to 450 °C": "unlimited growth, with solid C favoured", "475 to 575 °C": "unlimited growth, off the film's composition, with solid C favoured; a dose converts or removes nearly all of the main solid within reach, so the amounts may depend on that assumed depth", "600 to 650 °C": "unlimited growth, with solid C favoured"}, "°C": [100, 150, 200, 250, 300, 350, 400], "Rh in a cycle": [3.1, 9.3, 150, 1800, 7000, 13000, 12000], "Al in a cycle": [0.18, 2.3, 13, 120, 1100, 7100, 12000], "Rh from the precursor alone, with no sink for its carbon": [1.7, 24, 250, 1600, 6800, 13000, 11000], "Rh from the precursor alone, if its residues can form solids, and its carbon graphite, with no barrier": [1.7, 26, 250, 1800, 7000, 14000, 24000], "atoms from Al(N(CH3)2)3 alone, in one dose after a long exposure of the clean face": [0, 0, 0, 0.023, 0.0091, 0.23, 1.6], "C left in broken ligands by its first dose": [0.2, 8.6, 13, 4.9, 4.9, 5.2, 7.5], "at_50_°C_where_the_cycles_give_no_growth": {"left_on_each_nm2": {"Rh(CO)2*": 3.5, "Al(N(CH3)2)(Me-amd)*": 1.4, "Al(Me-amd)*": 0.54, "H*": 0.11}, "most_limiting_step": "Rh(CO)* → Rh* + CO*, in the dose and purge of Rh(Me-amd)(CO)2. Its barrier on the bare face is 0.46 eV. Made ten times faster both ways, it raises the growth a few cycles later from 0.05 to 0.15, the most of 14 tried that pile up no residue. Over the last 20 of 200 more cycles the mean growth is 0.15 with that haste, and 0.05 without. It makes a bare adatom, which real growth may not need."}}, "RPBE": {"outcomes": {"50 °C": "no growth of RhAl", "75 to 425 °C": "unlimited growth, off the film's composition, with solid C favoured", "450 to 475 °C": "unlimited growth, off the film's composition", "500 to 650 °C": "unlimited growth, off the film's composition, with solid C favoured"}, "°C": [100, 150, 200, 250, 300, 350, 400], "Rh in a cycle": [2.6, 61, 590, 2700, 9000, 18000, 33000], "Al in a cycle": [0, 0, 0, 0, 0, 0, 0.095], "Rh from the precursor alone, with no sink for its carbon": [2.5, 62, 600, 2700, 9000, 18000, 33000], "Rh from the precursor alone, if its residues can form solids, and its carbon graphite, with no barrier": [2.5, 62, 600, 2700, 9000, 18000, 34000], "C left in broken ligands by its first dose": [0, 0, 0, 0.0087, 0.13, 0.23, 0.38], "at_50_°C_where_the_cycles_give_no_growth": {"left_on_each_nm2": {"CO*": 4.0, "Al(Me-amd)*": 3.1, "Rh*": 0.11}, "most_limiting_step": "CO* → CO(g), in the dose and purge of Rh(Me-amd)(CO)2. Its barrier on the bare face is 1.52 eV. Made ten times faster both ways, it raises the growth a few cycles later from 0.11 to 0.33, the most of 13 tried that pile up no residue. Over the last 20 of 200 more cycles the mean growth is 0.32 with that haste, and 0.11 without."}}, "rev-vdW-DF2, if every adsorbate crowds every other": {"50 °C": "no growth of RhAl, with solid Al2O3 favoured", "75 °C": "unlimited growth, off the film's composition, with solid Al2O3 favoured", "100 °C": "no growth of RhAl", "125 to 450 °C": "unlimited growth, off the film's composition, with solid C favoured", "475 to 525 °C": "unlimited growth, with solid C favoured", "550 to 600 °C": "unlimited growth, off the film's composition, with solid C favoured", "625 to 650 °C": "unlimited growth, with solid C favoured"}}, "one_simulated_cycle": {"about": "Cycle 100 of rev-vdW-DF2's simulation at 75 °C, on each nm². Only the largest amounts are given.", "doses": [{"dose": "Rh(Me-amd)(CO)2", "gases_given_off_less_taken_up": {"CO(g)": 0.37, "Rh(Me-amd)(CO)2(g)": -0.21, "CH3NC(CH3)NCH2(g)": 0.18, "H2(g)": 0.17, "Al(N(CH3)2)2(Me-amd)(g)": 0.0098}, "left_after_its_purge": {"Rh(CO)2*": 3.4, "Al(Me-amd)*": 1.9, "Al(N(CH3)2)*": 1.8, "H*": 0.29}, "change_in_solids": {"Rh(s)": 0.05}}, {"dose": "Al(N(CH3)2)3", "gases_given_off_less_taken_up": {"H2(g)": 0.088, "CO(g)": 0.033, "CH3NCH2(g)": 0.021}, "left_after_its_purge": {"Rh(CO)2*": 3.4, "Al(Me-amd)*": 1.9, "Al(N(CH3)2)*": 1.8, "CO*": 0.18, "H*": 0.14}, "change_in_solids": {"Rh(s)": 0.086}}, {"dose": "H2", "gases_given_off_less_taken_up": {"H2(g)": -0.15, "CO(g)": 0.025, "CH3NCH2(g)": 0.0069}, "left_after_its_purge": {"Rh(CO)2*": 3.3, "Al(Me-amd)*": 1.9, "Al(N(CH3)2)*": 1.8, "H*": 0.44, "CO*": 0.32}, "change_in_solids": {"Rh(s)": 0.075}}], "atoms_still_piling_up_in_each_cycle": {"C": 0.021, "H": 0.011, "N": 0.011}}, "simulated_window_up_to_400_°C": {"rev-vdW-DF2": "none", "r²SCAN+rVV10": "none", "optB88-vdW": "none", "RPBE": "none", "agreement": "No functional has one.", "rev-vdW-DF2, if every adsorbate crowds every other": "none"}}